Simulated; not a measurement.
{"material": "amorphous SiO₂/largely crystalline HfO₂ with an oxide layer of 50% Ge and 50% Tl", "family": "dipole layers between amorphous silica and largely crystalline hafnia", "design": {"dopant": "Tl", "codopant": "Ge", "share": 50}, "added_cations_1e14_per_cm2": {"Ge": 3.63, "Tl": 3.63}, "method": "Learned potentials made this structure. NEP89 quenched the two films, and PET-MAD relaxed them, and then, with every mass set to 25 u, melted the middle of the stack at 5000 K, held it at 3200 K for 4.5 ps, cooled it to 1400 K in 9 ps and then to 100 K, and relaxed it. r²SCAN at 500 eV (PAW, Γ point, dipole correction) then relaxed it for up to 12 steps, towards 0.12 eV/Å. Atoms tagged 0 stayed where the potentials put them, and those tagged 2 moved as one body. The undoped stacks' and crystalline oxides' values were calculated beforehand in the DFT code, with the same PAW files. A threshold shift is the vacuum step of a blank, which is the same stack with a layer of HfO₂, less this stack's.", "check_against_measurements": "This method missed its check: for six elements, differences between mean shifts were 0.32 V off, where 0.25 was allowed and predicting no change gives 0.44. That supports a large change's direction, and not its size. The other quantities are unchecked. No measured shift was compared for Ge. No measured shift was compared for Tl.", "limits": "There is no silicon channel, gate metal or fixed charge, and the layer was put at the interface by hand. The potentials have no explicit long-range electrostatics. PET-MAD's energies favour large dipoles more than r²SCAN's do, so it probably exaggerates differences between layers. The slab's free faces can set its gap. The melt's height is fixed by an assumed volume for each oxide, which the added thickness mostly repeats.", "note": "This is one small glass. Its step scatters from glass to glass by 0.6 to 1.2 V, depending on the layer, so only the mean of many is a prediction. A state's shares are as the DFT code divides it among the atoms, and another division would give other shares.", "zero_of_the_shifts": "The blank only adds HfO₂ to HfO₂, which should shift nothing, yet its vacuum step lies 0.26 ± 0.05 V from that of the stack with no layer, for an unknown cause. So the zero of these shifts is unsure by about that much, and those from the blank were mostly more negative than the measured ones.", "threshold_shift_of_all_cells_V": {"mean": -0.809, "standard_error": 0.084, "cells": 128, "mean_from_the_stack_with_no_layer": -0.544}, "r2SCAN": {"vacuum_step_hafnia_less_silica_eV": -0.578, "slab_gap_eV": 3.725, "highest_filled_state_shares": {"O": 0.74, "Si": 0.0, "Hf": 0.02, "Tl": 0.23, "Ge": 0.01}, "lowest_empty_state_shares": {"O": 0.39, "Si": 0.03, "Hf": 0.1, "Tl": 0.45, "Ge": 0.03}, "threshold_shift_V": -0.398, "largest_force_left_eV_per_angstrom": 0.112, "dopants": {"Ge": {"effective_coordination_number": 4.29, "oxygen_bond_angstrom": 1.791, "share_of_its_oxygens_on_Si": 0.12, "share_of_its_oxygens_on_Hf": 0.82}, "Tl": {"effective_coordination_number": 2.42, "oxygen_bond_angstrom": 2.553, "share_of_its_oxygens_on_Si": 0.2, "share_of_its_oxygens_on_Hf": 0.9}}, "Si_O_Si_bridges": 46, "oxygens_on_one_Si": 4, "O_O_bonds": 0}, "structure_from_the_learned_potentials": {"cell_angstrom": [10.5, 10.5, 29.0], "elements": "O O O O O O Si O Si Si Si O O O O O Si Si Si O O O O O O Si Si Si O O O Si O O O O Si O O O O Si O O O O Si Si O O Si Si O O Si O O O O O Si Si Si Si O O O Si O O O Si O O Hf O O Hf O Hf O O O Hf O Hf O O O O Hf O Hf Hf Hf Hf O O O O O O Hf O O O Hf O Hf O O O O Hf O O Hf Hf O O O Hf O O Hf O Hf O O O Hf Hf O O O Hf Hf O O O O Hf O O O O Tl Tl Ge O O Ge O Ge O O O Ge Tl Tl O O", "tags": "101110011011010001010010011000100001011110010000100011110011111001010101211122122221221112212111211211222111121122221212211221122111221221112221111111111111111111", "positions_angstrom": [[8.127, 2.563, 9.915], [5.072, 6.774, 6.38], [5.466, 6.246, 9.907], [8.565, 4.425, 11.873], [1.595, 8.262, 11.751], [7.881, 7.636, 6.043], [1.552, 8.604, 6.385], [6.322, 8.502, 10.728], [4.052, 5.472, 9.796], [4.148, 9.952, 6.218], [9.188, 0.341, 12.762], [2.883, 6.108, 10.798], [2.979, 3.093, 6.287], [4.042, 2.25, 12.44], [3.766, 5.393, 8.11], [9.77, 1.144, 8.474], [4.413, 2.364, 6.519], [6.822, 9.968, 11.107], [8.202, 1.289, 8.878], [4.357, 4.103, 10.648], [1.189, 4.68, 7.869], [5.832, 3.13, 6.211], [2.713, 0.002, 12.159], [2.469, 7.542, 7.25], [9.342, 5.638, 5.322], [1.427, 6.842, 11.029], [4.085, 0.771, 11.741], [9.357, 4.074, 5.768], [6.7, 7.83, 8.234], [0.802, 9.751, 7.249], [0.968, 6.909, 9.5], [0.252, 5.694, 8.73], [4.373, 0.968, 5.67], [9.897, 6.681, 7.73], [2.63, 5.498, 5.787], [8.092, 6.624, 10.391], [3.447, 0.871, 8.672], [9.34, 8.628, 16.461], [0.964, 9.948, 9.879], [6.424, 3.022, 11.891], [0.067, 6.185, 11.765], [7.42, 2.819, 6.49], [1.883, 1.278, 8.488], [8.648, 4.767, 20.27], [0.444, 3.66, 5.68], [4.423, 2.023, 8.107], [1.805, 4.212, 6.412], [0.62, 0.262, 8.488], [8.082, 9.863, 12.109], [3.784, 10.035, 7.81], [9.432, 7.019, 6.189], [6.34, 7.835, 6.657], [8.739, 1.882, 12.437], [9.863, 4.808, 9.709], [6.697, 7.269, 9.769], [5.363, 4.929, 16.101], [8.34, 2.939, 5.082], [7.462, 1.465, 7.424], [5.585, 0.156, 11.933], [3.923, 0.748, 10.161], [4.931, 3.604, 12.106], [9.228, 5.59, 10.979], [4.863, 5.66, 14.696], [3.541, 6.37, 6.835], [8.438, 3.956, 7.166], [7.404, 0.138, 9.718], [2.795, 9.296, 5.512], [7.972, 2.955, 11.482], [5.598, 9.187, 6.092], [0.153, 0.083, 12.161], [0.24, 7.899, 5.646], [1.383, 9.84, 11.454], [7.73, 3.064, 21.899], [1.741, 1.177, 15.459], [2.358, 6.528, 19.782], [8.498, 1.499, 20.12], [7.729, 10.065, 21.9], [3.891, 1.311, 22.397], [0.238, 5.186, 16.323], [1.226, 6.56, 23.492], [7.773, 1.313, 23.857], [10.258, 6.562, 22.098], [10.257, 3.061, 22.1], [4.926, 4.752, 18.107], [2.52, 4.81, 23.868], [1.226, 3.06, 23.492], [3.703, 8.132, 20.284], [3.534, 1.304, 20.291], [6.311, 3.461, 19.076], [7.773, 4.812, 23.855], [6.48, 3.059, 23.486], [3.163, 1.086, 17.461], [9.143, 4.811, 22.384], [2.362, 2.986, 19.78], [2.07, 6.17, 16.338], [7.52, 9.974, 19.86], [0.08, 1.31, 23.912], [5.914, 7.916, 16.949], [0.937, 2.812, 17.804], [5.334, 1.309, 23.918], [9.394, 0.08, 14.309], [1.084, 4.686, 19.784], [1.226, 10.059, 23.492], [0.079, 4.811, 23.914], [2.48, 6.564, 21.911], [3.367, 6.218, 14.834], [10.276, 4.862, 18.226], [3.49, 6.314, 17.955], [2.479, 9.892, 16.299], [10.256, 10.06, 22.101], [1.642, 8.066, 16.019], [2.528, 3.873, 15.676], [5.004, 10.06, 22.105], [6.48, 6.559, 23.486], [2.521, 1.313, 23.869], [5.333, 8.309, 23.917], [5.057, 8.284, 18.686], [9.143, 1.31, 22.385], [5.959, 10.217, 18.703], [2.478, 3.065, 21.909], [7.731, 6.564, 21.899], [7.686, 6.625, 19.825], [4.953, 4.643, 13.357], [2.521, 8.312, 23.866], [3.892, 8.31, 22.395], [8.983, 8.223, 20.224], [10.257, 8.358, 18.418], [5.333, 4.81, 23.917], [7.772, 8.312, 23.854], [8.815, 1.049, 16.648], [2.319, 10.173, 19.626], [10.03, 1.303, 18.398], [0.079, 8.309, 23.914], [5.004, 3.06, 22.105], [5.945, 6.242, 18.98], [6.48, 10.059, 23.487], [9.144, 8.31, 22.384], [0.967, 1.313, 19.894], [8.977, 3.197, 18.329], [6.493, 8.288, 20.171], [5.005, 6.559, 22.103], [3.891, 4.81, 22.396], [2.478, 10.066, 21.91], [3.644, 4.84, 20.249], [9.029, 10.03, 18.636], [3.438, 3.426, 18.12], [5.531, 1.394, 17.086], [8.027, 3.079, 15.567], [2.321, 2.46, 16.662], [5.788, 7.024, 14.383], [6.988, 9.677, 15.111], [8.598, 10.034, 15.772], [0.999, 6.638, 18.224], [5.646, 8.528, 15.362], [4.198, 9.5, 15.276], [8.962, 6.493, 18.255], [1.185, 8.458, 19.901], [7.851, 3.192, 19.826], [1.408, 2.929, 13.672], [8.823, 6.585, 15.203], [3.368, 9.251, 18.068], [0.9, 10.148, 17.889]]}, "structure_after_r2SCAN": {"cell_angstrom": [10.5, 10.5, 29.0], "elements": "O O O O O O Si O Si Si Si O O O O O Si Si Si O O O O O O Si Si Si O O O Si O O O O Si O O O O Si O O O O Si Si O O Si Si O O Si O O O O O Si Si Si Si O O O Si O O O Si O O Hf O O Hf O Hf O O O Hf O Hf O O O O Hf O Hf Hf Hf Hf O O O O O O Hf O O O Hf O Hf O O O O Hf O O Hf Hf O O O Hf O O Hf O Hf O O O Hf Hf O O O Hf Hf O O O O Hf O O O O Tl Tl Ge O O Ge O Ge O O O Ge Tl Tl O O", "tags": "101110011011010001010010011000100001011110010000100011110011111001010101211122122221221112212111211211222111121122221212211221122111221221112221111111111111111111", "positions_angstrom": [[8.081, 2.536, 9.926], [5.072, 6.774, 6.38], [5.489, 6.142, 9.892], [8.588, 4.342, 11.857], [1.532, 8.219, 11.747], [7.881, 7.636, 6.043], [1.552, 8.604, 6.385], [6.25, 8.447, 10.672], [4.042, 5.429, 9.778], [4.148, 9.952, 6.218], [9.113, 0.219, 12.709], [2.901, 6.089, 10.791], [2.979, 3.093, 6.287], [4.015, 2.149, 12.379], [3.766, 5.393, 8.11], [9.77, 1.144, 8.474], [4.413, 2.364, 6.519], [6.802, 9.907, 11.001], [8.202, 1.289, 8.878], [4.271, 3.991, 10.519], [1.189, 4.68, 7.869], [5.832, 3.13, 6.211], [2.716, -0.092, 12.114], [2.469, 7.542, 7.25], [9.342, 5.638, 5.322], [1.429, 6.788, 11.047], [4.086, 0.672, 11.714], [9.357, 4.074, 5.768], [6.7, 7.83, 8.234], [0.802, 9.751, 7.249], [0.973, 6.886, 9.513], [0.252, 5.694, 8.73], [4.373, 0.968, 5.67], [9.897, 6.681, 7.73], [2.63, 5.498, 5.787], [8.077, 6.572, 10.392], [3.447, 0.871, 8.672], [8.406, 8.416, 16.135], [0.916, 9.958, 9.894], [6.362, 3.092, 11.892], [0.067, 6.099, 11.746], [7.42, 2.819, 6.49], [1.883, 1.278, 8.488], [7.654, 4.632, 19.91], [0.444, 3.66, 5.68], [4.423, 2.023, 8.107], [1.805, 4.212, 6.412], [0.62, 0.262, 8.488], [8.136, 9.741, 11.879], [3.784, 10.035, 7.81], [9.432, 7.019, 6.189], [6.34, 7.835, 6.657], [8.618, 1.764, 12.424], [9.843, 4.786, 9.667], [6.684, 7.207, 9.755], [4.58, 4.849, 15.876], [8.34, 2.939, 5.082], [7.462, 1.465, 7.424], [5.613, 0.118, 11.871], [3.938, 0.678, 10.135], [4.804, 3.533, 12.002], [9.218, 5.526, 10.964], [4.204, 5.609, 14.46], [3.541, 6.37, 6.835], [8.438, 3.956, 7.166], [7.356, 0.108, 9.619], [2.795, 9.296, 5.512], [7.909, 2.904, 11.499], [5.598, 9.187, 6.092], [0.141, 0.022, 12.248], [0.24, 7.899, 5.646], [1.345, 9.798, 11.466], [6.727, 2.933, 21.509], [1.165, 1.135, 15.002], [1.398, 6.43, 19.357], [7.552, 1.379, 19.718], [6.726, 9.934, 21.509], [2.888, 1.179, 22.006], [-0.642, 5.152, 15.817], [0.223, 6.428, 23.101], [6.77, 1.181, 23.466], [9.255, 6.43, 21.707], [9.254, 2.93, 21.709], [3.977, 4.595, 17.837], [1.517, 4.679, 23.477], [0.223, 2.928, 23.102], [2.751, 7.987, 19.89], [2.56, 1.186, 19.915], [5.355, 3.296, 18.703], [6.77, 4.68, 23.464], [5.477, 2.927, 23.096], [2.056, 0.885, 17.278], [8.14, 4.679, 21.993], [1.384, 2.837, 19.406], [1.249, 6.065, 15.887], [6.538, 9.855, 19.472], [-0.923, 1.178, 23.522], [5.202, 7.943, 16.667], [-0.073, 2.696, 17.302], [4.33, 1.178, 23.527], [9.056, -0.254, 14.218], [0.145, 4.577, 19.304], [0.223, 9.927, 23.102], [-0.924, 4.68, 23.523], [1.476, 6.432, 21.52], [2.664, 6.045, 14.434], [9.384, 4.753, 17.711], [2.589, 6.2, 17.558], [1.599, 9.757, 15.889], [9.253, 9.928, 21.71], [0.842, 7.937, 15.42], [1.674, 3.826, 15.396], [4.001, 9.928, 21.714], [5.477, 6.427, 23.095], [1.518, 1.182, 23.478], [4.33, 8.177, 23.527], [4.117, 8.129, 18.315], [8.14, 1.179, 21.994], [4.921, 10.13, 18.415], [1.475, 2.933, 21.518], [6.728, 6.432, 21.508], [6.748, 6.491, 19.44], [4.585, 4.594, 13.189], [1.518, 8.181, 23.475], [2.889, 8.178, 22.004], [8.02, 8.104, 19.838], [9.272, 8.21, 18.069], [4.33, 4.678, 23.526], [6.769, 8.18, 23.463], [7.892, 0.959, 16.222], [1.383, 10.084, 19.14], [9.055, 1.182, 17.978], [-0.924, 8.177, 23.524], [4.001, 2.928, 21.714], [5.005, 6.108, 18.615], [5.477, 9.927, 23.096], [8.141, 8.178, 21.993], [0.006, 1.2, 19.446], [8.024, 3.103, 17.936], [5.554, 8.152, 19.778], [4.002, 6.427, 21.712], [2.888, 4.678, 22.005], [1.475, 9.934, 21.519], [2.7, 4.709, 19.828], [8.042, 9.908, 18.223], [2.49, 3.239, 17.744], [4.504, 1.189, 16.717], [6.992, 3.125, 15.325], [1.429, 2.353, 16.338], [5.088, 6.981, 14.147], [6.266, 9.606, 14.642], [7.824, 9.894, 15.437], [0.104, 6.55, 17.742], [4.924, 8.501, 15.065], [3.449, 9.446, 15.004], [8.066, 6.328, 17.913], [0.252, 8.345, 19.476], [6.907, 3.067, 19.441], [1.243, 2.969, 13.198], [8.483, 6.732, 14.366], [2.413, 9.037, 17.628], [-0.086, 9.979, 17.42]]}, "run_times": ["melt and quench of 2 cells with the learned potential PET-MAD, 64 runs (162 atoms): 2,270 to 5,699 s each on 4 vCPUs (AMD EPYC, Intel Xeon).", "r²SCAN relaxation, 128 runs (162 atoms): 89 to 699 s each on 16 vCPUs (AMD EPYC, Intel Xeon).", "HSE06 single point, 4 runs (162 atoms): 408 to 1,136 s each on 16 vCPUs (AMD EPYC, Intel Xeon)."]}